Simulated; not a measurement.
{"step": "Ir(CH2CHCHCH2)(Cp)* → Ir(Cp)* + CH2CHCHCH2*", "abbreviations": {"Cp": "cyclopentadienyl, C5H5"}, "face": "Ir(211)", "about": "Part of a network of reactions for the thermal atomic layer deposition of Ir on itself. The slab was cut from the crystal at rev-vdW-DF2's lattice (a = 3.859 Å), and is 8.5 Å thick, with its lowest 50% of atoms held. It has (111) terraces three atoms wide, between (100) steps. In rev-vdW-DF2's tests of this slab with Cl, CO and an adatom, a finer k-mesh than the energies' moved an energy of adsorption by up to 0.008 eV (0.4%), a wider cell (where the site was the same) by 0.009 eV (0.5%), and more held layers by 0.02 eV (1.2%), where the percentages are of those energies' mean size.", "method": "Plane-wave PAW DFT in our DFT code. rev-vdW-DF2 made the structures and vibrations, from starts that learned potentials proposed, and r²SCAN+rVV10, optB88-vdW and RPBE are single points on those structures. optB88-vdW is close kin to rev-vdW-DF2, so their agreement shows little, and RPBE has no dispersion, so it binds large fragments too weakly. A star marks what is adsorbed. Each fragment is alone in its cell on a clean face, where a film that grows is crowded and rough. Energies are electronic, with no zero-point energy unless they say so. The slab is Ir120, with its lowest 60 atoms held, in a cell of 1.82 nm² by 25 Å, with a dipole correction. Its k-mesh is 2×2 shifted for structures and 2×2 shifted for energies, which are extrapolated from a Gaussian smearing of 0.2 eV. Each energy had a search for lower electronic states. rev-vdW-DF2's also tested for a magnet, and the other methods have spin only where it found one. Wavenumbers are with the slab held still, so by the reduced mass the stretch of a bond to one of its atoms is too low, by up to about half where that atom is much the lighter. Reactants and products are each at their lowest found, and apart, from runs that aren't among those timed here. For a metal complex that any cycle doses, a whole silane, H2, O2, O3 and N2O, that is only among the forms in which it lands from the gas. Free molecules and solids were relaxed in rev-vdW-DF2 too, in cells and meshes of their own, and each method has one cutoff for them and the slab. Atoms count as bonded within 1.22 times the sum of their covalent radii plus 0.1 Å, and hollows of different stacking aren't told apart.", "search": "The learned potential PET-MAD began 32 scans, and refined the lowest, which it also tried at 24 other places. Another learned potential climbed from 32 copies of the lowest tops. DFT tried 3 of the lowest paths, and a lower one may exist. Moves between sites and conformers are taken to be faster than the step. One calculator jumped between all these structures, which is the likely cause of any warning on its trajectory's energy.", "known_errors": ["Against 15 barriers of small molecules on Ru, Rh, Ir and NiAl, derived from measurements (three are those of functionals that match molecular beams, one of them RPBE), the mean absolute error was 0.41 eV (46% of the mean size) in rev-vdW-DF2, 0.50 (55%) in r²SCAN+rVV10, 0.35 (39%) in optB88-vdW and 0.16 (18%) in RPBE. On average rev-vdW-DF2 put the 7 from the gas 0.56 eV (77%) too low, the 5 splittings on the surface 0.29 eV (31%) too low and the 3 recombinations 0.28 eV (22%) too high. In rev-vdW-DF2, 29 differences between them of over 0.2 eV (0.87 on average) were 58% off, and 86% had the right sign. So rev-vdW-DF2 missed our pass mark (0.2 eV and 25%, with differences under 50% off and 85% right in sign). RPBE met it. Trends between faces are barely tested. No measured case had a halogen, a precursor or a large ligand, or was on Mo or a silicide.", "In all 26 whole reactions that were checked against tabulated enthalpies (of metal halides, carbonyls and RuO₄), all four methods put the way from the gaseous precursor to the film too far uphill, by a mean 1.6 to 1.9 eV a molecule (47% to 57% of the mean size). Their spread doesn't show this error, and how it's shared among the steps is unknown.", "A random 162 steps were searched again on PET-MAD alone, about three times as hard and from another seed. In rev-vdW-DF2 its top was over 0.1 eV lower (about 14% of a typical barrier) in 24, and that much higher in 11. Only 10 of the lower ones were converged saddles that lead to the products, and those were at most 0.5 eV lower.", "As a test of the program alone, VASP made r²SCAN+rVV10 single points on the same structures for 1099 steps of smaller fragments without spin. Its barriers differed from our DFT code's by a mean 0.004 eV (0.6% of their mean size), and by at most 0.03."], "outcome": "The top is a saddle that was converged on DFT's forces, with a negative curvature along its mode. DFT relaxations from its two sides gave the structures before and after it. Those could stop at 0.05 eV/Å, so either may be a shelf and no true minimum.", "top_above_the_reactants_eV": {"rev-vdW-DF2": 0.16, "r²SCAN+rVV10": 0.16, "optB88-vdW": 0.17, "RPBE": 0.14, "range": "0.03 eV, 19% of their mean size (0.01 eV without RPBE)"}, "top_above_the_free_molecule_eV": {"rev-vdW-DF2": -4.3, "r²SCAN+rVV10": -4.94, "optB88-vdW": -4.12, "RPBE": -1.7, "range": "3.24 eV, 86% of their mean size (0.82 eV without RPBE)", "signs": "agree"}, "reaction_energy_eV": {"rev-vdW-DF2": -1.85, "r²SCAN+rVV10": -1.88, "optB88-vdW": -1.89, "RPBE": -2.25, "range": "0.40 eV, 20% of their mean size (0.04 eV without RPBE)", "signs": "agree"}, "rates": {"about": "By transition-state theory, at kT/h over the highest in free energy of the top and the two sides, with no tunnelling, diffusion or count of equivalent paths. Where two fragments meet, a constant is per site, and is to be multiplied by both coverages. The adsorbate's atoms vibrate harmonically on a rigid slab, with imaginary modes and those under 50 cm⁻¹ raised to that, which understates the entropy of what is loosely bound.", "°C": [200, 300, 400], "forward": {"rev-vdW-DF2_zero_point_change_to_the_top_eV": -0.05, "rev-vdW-DF2_prefactor_over_the_top_at_300_°C_per_s": "1.1e+13", "log10_rate_constant_per_s": {"rev-vdW-DF2": [11.8, 12.1, 12.3], "r²SCAN+rVV10": [11.9, 12.1, 12.3], "optB88-vdW": [11.8, 12.0, 12.2], "RPBE": [12.0, 12.3, 12.4], "range": [0.2, 0.3, 0.2], "range_without_RPBE": [0.1, 0.1, 0.1]}}, "backward": {"rev-vdW-DF2_zero_point_change_to_the_top_eV": -0.07, "rev-vdW-DF2_prefactor_over_the_top_at_300_°C_per_s": "3.3e+12", "log10_rate_constant_per_s": {"rev-vdW-DF2": [-8.2, -4.6, -2.0], "r²SCAN+rVV10": [-8.5, -4.8, -2.2], "optB88-vdW": [-8.7, -4.9, -2.3], "RPBE": [-12.2, -7.9, -4.8], "range": [4.0, 3.3, 2.8], "range_without_RPBE": [0.5, 0.3, 0.3]}}, "from_the_gas": {"about": "Of an ideal gas that is trapped at every collision, and then either leaves or takes this step, on 15 sites a nm².", "collisions_per_site_and_s_at_10_Pa": [4600.0, 4200.0, 3800.0], "log10_chance_per_collision": {"rev-vdW-DF2": [0.0, 0.0, 0.0], "r²SCAN+rVV10": [0.0, 0.0, 0.0], "optB88-vdW": [0.0, 0.0, 0.0], "RPBE": [0.0, 0.0, 0.0], "range": [0.0, 0.0, 0.0], "range_without_RPBE": [0.0, 0.0, 0.0]}}}, "in_rev-vdW-DF2": {"apart": {"Ir(CH2CHCHCH2)(Cp)*": "Ir to 5 Ir; C to 1 Ir (×5)", "Ir(Cp)*": "Ir to 5 Ir; C to 1 Ir (×3)", "CH2CHCHCH2*": "C to 1 Ir (×4)"}, "along_the_path": {"before": {"eV_against_the_top_on_the_structures_mesh": -0.17, "parting_Ir1–C7_Å": 2.26, "bonded": "Ir to 5 Ir; C to 1 Ir (×5)"}, "top": {"eV_against_the_top_on_the_structures_mesh": 0.0, "parting_Ir1–C7_Å": 2.67, "bonded": "Ir to 5 Ir; C to 1 Ir (×5)"}, "after": {"eV_against_the_top_on_the_structures_mesh": -0.73, "parting_Ir1–C7_Å": 3.43, "bonded": "Ir to 5 Ir; C to 2 Ir; H to 1 Ir; C to 1 Ir (×4)"}}, "at_the_top": {"bonds_to_the_slab_Å": {"Ir1–Ir(s)": [2.63, 2.66, 2.71, 2.71, 2.8], "C2–Ir(s)": [2.13], "C5–Ir(s)": [2.2], "C9–Ir(s)": [2.15], "C14–Ir(s)": [2.13], "C16–Ir(s)": [2.17]}, "own_bonds_Å": {"C2–C5": 1.46, "C5–C7": 1.48, "C7–C9": 1.46, "Ir1–C12": 2.27, "C12–C14": 1.49, "C14–C16": 1.47, "Ir1–C18": 2.32, "C16–C18": 1.5, "Ir1–C20": 2.15, "C12–C20": 1.44, "C18–C20": 1.43}, "bader_charge_e": -0.2, "bader_charges_e": {"Ir1": 0.16, "C2": -0.14, "C5": -0.07, "C7": -0.07, "C9": -0.11, "C12": -0.09, "C14": -0.08, "C16": -0.15, "C18": -0.06, "C20": -0.1}, "work_function_eV": {"clean": 5.53, "with_it": 4.59}, "d_band_centre_of_the_bonded_atoms_when_clean_eV": -2.11, "largest_move_of_a_slab_atom_Å": 0.11, "wavenumbers_cm-1": "195i 67 76 100 110 129 159 166 191 274 303 326 339 374 419 431 447 493 546 581 631 718 730 747 755 804 819 824 845 854 885 897 926 936 946 966 989 1006 1023 1026 1050 1116 1130 1172 1235 1263 1286 1323 1339 1354 1383 1403 2707 2842 2891 3004 3024 3034 3059 3080 3089 3101 3112", "structure_Å": "Ir1 0.00 0.00 0.87; C2 4.72 -1.29 2.07; H3 4.67 -2.39 2.21; H4 5.57 -0.85 2.60; C5 3.47 -0.54 2.03; H6 3.49 0.44 2.51; C7 2.14 -1.18 1.94; H8 1.48 -0.96 2.78; C9 2.08 -2.53 1.38; H10 2.81 -3.22 1.83; H11 1.08 -2.98 1.44; C12 -1.29 0.01 2.74; H13 -1.40 -0.92 3.30; C14 -2.46 0.78 2.23; H15 -3.45 0.65 2.66; C16 -1.93 2.08 1.78; H17 -2.45 3.03 2.08; C18 -0.45 1.99 1.98; H19 0.23 2.83 1.79; C20 -0.15 0.88 2.82; H21 0.73 0.77 3.46; Ir(s) -0.23 1.33 -1.43; Ir(s) 0.31 -1.39 -1.34; Ir(s) 2.18 0.44 -0.67; Ir(s) -2.47 0.81 0.10; Ir(s) -1.90 -1.87 0.03; Ir(s) 4.54 -0.51 0.10; Ir(s) 2.73 -2.34 -0.66"}}, "notes": ["Whatever has over nine atoms other than H is in a wider cell than the rest. Each energy is taken against its own cell's clean slab."], "run_times": ["a search for a fragment's poses with the learned potential PET-MAD (141 atoms): 1,799 s on 16 vCPUs (AMD EPYC).", "a search for a step's saddles with the learned potential PET-MAD (141 atoms): 4,227 s on 16 vCPUs (Intel Xeon).", "rev-vdW-DF2 search for a saddle and its ends in our DFT code, with the learned potential PET-MAD choosing the steps, 2 runs (141 atoms): 2,457 to 4,798 s each on 16 vCPUs (AMD EPYC, Intel Xeon).", "rev-vdW-DF2 relaxation of a slab in our DFT code (120 atoms): 117 s on 16 vCPUs (AMD EPYC).", "rev-vdW-DF2 single point on a slab in our DFT code, with a search for lower electronic states, 3 runs (120 to 141 atoms): 74 to 692 s each on 16 vCPUs (AMD EPYC).", "r²SCAN+rVV10 single point on a slab in our DFT code, with a search for lower electronic states, 2 runs (120 to 141 atoms): 294 to 458 s each on 16 vCPUs (AMD EPYC, Intel Xeon).", "optB88-vdW single point on a slab in our DFT code, with a search for lower electronic states, 2 runs (120 to 141 atoms): 106 to 136 s each on 16 vCPUs (AMD EPYC, Intel Xeon).", "RPBE single point on a slab in our DFT code, with a search for lower electronic states, 2 runs (120 to 141 atoms): 81 to 98 s each on 16 vCPUs (AMD EPYC).", "searches for saddles and their ends with a learned potential, and not DFT (141 atoms): 35 s on one shared H100.", "rev-vdW-DF2 force constants of an adsorbate by finite differences in our DFT code, 4 runs (141 atoms): 1,392 to 2,682 s each on 16 vCPUs (AMD EPYC, Intel Xeon)."]}